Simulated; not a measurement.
{"formula": "FrCuF4", "space_group": "P4/mbm", "property": "refractive index and optical absorption", "method": {"name": "r²SCAN by independent particles, moved to HSE06's gap, without excitons, local fields, phonons or spin–orbit coupling", "program": "dft"}, "notes": ["The onsets share the error of HSE06's gap. In our one test on a compound with trivalent Cu, Ag or Au, the mixed-valent AgO, HSE06's gap was a few tenths of an eV narrower than the measured one, though it often overstates other metals' gaps between d levels.", "Coordinates of k are in the reciprocal axes of the conventional cell.", "The remaining notes are on the crystal's structure and ground state.", "Nearly all the compounds of Fr from which the hull is built are copies of like elements' compounds, so a missing competing phase is likelier than usual.", "In our tests on oxides and fluorides of Cu or Ag that is beyond divalent, the gap in r²SCAN was typically 45 to 65% narrower than HSE06's, which may itself be too wide."], "caution": "Some of these results are doubtful; see the notes after them.", "structure": {"cell": {"a": 5.857, "c": 6.073}, "sites": [["Fr", "2a", 0, 0, 0], ["Cu", "2c", 0, 0.5, 0.5], ["F", "4f", 0, 0.5, 0.2103], ["F", "4h", 0.2141, 0.7141, 0.5]], "relaxed_in": "r²SCAN", "starting_structure": "a guess, made by putting other elements into another crystal's structure, with its cell estimated from like compounds, by learned potentials and a fit to DFT's volumes"}, "values": {"refractive_index_at_long_wavelengths": 1.77, "electronic_permittivity": 3.13, "refractive_index_at_589_nm": 1.85, "refractive_index_at_589_nm_by_polarisation": {"across c": 1.9, "along c": 1.76}, "birefringence_at_long_wavelengths": 0.08, "birefringence_at_589_nm": 0.138, "abbe_number": 11, "onset_of_direct_absorption_at_1_per_μm_eV": 3.81, "onset_above_band_gap_eV": 0.13, "onset_of_direct_absorption_at_10_per_μm_eV": 3.81, "direct_absorption_at_589_nm_per_μm": 0, "efficiency_of_an_ideal_solar_cell_0.5_μm_thick_by_direct_absorption_percent": 0.2}, "ground_state": {"method": "r²SCAN", "program": "dft", "energy_above_hull_meV_per_atom": 0, "magnetic_order": "none"}, "notes_on_the_results": {"notes": ["The shift to HSE06's gap, of 2.14 eV, is probably set by d or f levels. It would then be false for the other transitions, and this spectrum far from the real one.", "Every transition is moved up by 2.14 eV, which makes the least direct gap 3.81 eV, as in HSE06. The band gap in HSE06 is 3.68 eV, and without phonons nothing is absorbed between the two.", "The transition across r²SCAN's least direct gap, at a point near k = (0.26, 0.18, 0), is weak: its Kane energy 2|p|²/m is 0.58 eV, as a mean over polarisations (0.87 across c and 0.00 along c). The first transition at that point whose mean Kane energy is 1 eV or more lies 2.43 eV higher. But absorption is strong just above that gap, so the transition across the least direct gap doesn't describe the edge.", "The polarisations' onsets lie close together: their spread, from where one reaches 1 per μm to where all do, is 0.03 eV.", "Up to 11 eV, the mean ε₂, smoothed by 0.1 eV, has peaks of 7.5 at 4.0 eV, 1.5 at 5.2 eV and 2.5 at 6.5 eV.", "The shift exceeds the gap that it corrects, so the strength of the absorption near the edge is uncertain.", "Spin–orbit coupling, which is left out, narrows the least direct gap by 0.14 eV, and may move the onsets by as much.", "If this gap lies between the filled and the empty d levels of Cu, HSE06 may overstate it, since in pyrite it sets such levels over 1 eV farther apart than GW does (Zhang and Jiang, 2021, Front. Chem. 9, 747972). The onsets would then be too high, and the index too low.", "In hindsight, the test on AgO probably shows no error of HSE06's.", "The remaining notes are on the crystal's structure and ground state.", "The crystal's relaxation began in space group P2_1/c with 12 atoms in the primitive cell, and ended within 0.03 Å of the higher symmetry of space group P4/mbm."], "on_the_method": {"known_error": "In our test on pyrite, in which so large a shift was set by d levels, this method put the edge of absorption over 1 eV too high."}}, "run_times": {"this_property": ["HSE06 single point with band energies (12 atoms, 54 k-points, bands at 14 k-points): 47 s on 16 vCPUs (Intel Xeon).", "r²SCAN single point with independent-particle optics, 2 runs (12 atoms, 90 k-points): 41 s (1 k-point for the optics, 19 empty bands) and 22 min (43 empty bands, k·p interpolation between the k-points) on 4 vCPUs (Intel Xeon).", "Together these used 1.7 vCPU-hours."]}}